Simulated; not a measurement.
{"formula": "Rh2S3", "space_group": "Pbcn", "property": "relaxed structure and ground state", "method": {"name": "AM05", "program": "VASP 6.6.1", "in_general": "The crystal is relaxed with density functional theory in VASP, a plane-wave PAW code, using AM05, a GGA functional, with spin. DFT starts from a learned potential's guess (PET-MAD or PET-OMat) where that lies near the starting structure, and from the starting structure too where the guess goes far. A few collinear magnetic orders are tried wherever a moment survives, and the relaxation keeps the starting symmetry unless such an order lowers it. All this is at 0 K, for perfectly ordered crystals, without zero-point energy, spin–orbit coupling, a Hubbard U or long-range dispersion forces. VASP gives the energies, forces and stresses, and our own optimiser moves the atoms and the cell, with the stress corrected for the finite cutoff."}, "structure": {"cell": {"a": 8.408, "b": 5.955, "c": 6.09}, "sites": [["Rh", "8d", 0.1075, 0.2487, 0.0321], ["S", "4c", 0, 0.5457, 0.25], ["S", "8d", 0.1513, 0.1096, 0.393]], "relaxed_in": "AM05", "starting_structure": "a measured one from the Crystallography Open Database", "before_relaxation": {"space_group": "Pbcn", "cell": {"a": 8.462, "b": 5.985, "c": 6.138}, "sites": [["Rh", "8d", 0.1065, 0.2483, 0.0338], ["S", "4c", 0, 0.5475, 0.25], ["S", "8d", 0.1518, 0.1094, 0.393]]}}, "values": {"volume_Å3_per_atom": 15.25, "density_g_per_cm3": 6.58, "band_gap_eV": 0.23, "least_direct_gap_eV": 0.23, "magnetic_order": "none"}, "measured": ["Measured at an unlisted temperature: a = 8.462 Å, b = 5.985 Å and c = 6.138 Å (Parthé et al., Acta Crystallographica, 1967; COD 9007492). The relaxed volume is 1.9% smaller. In the measured cell, the relaxed fractional coordinates put every atom within 0.02 Å of its measured place."], "notes_on_the_results": {"notes": ["Relaxed Rh₂S₃: space group Pbcn, 20 atoms in the primitive cell, 15.25 Å³ per atom, 6.58 g/cm³", "Neighbours: Rh has 6 S at 2.30 to 2.39 Å [RhS₆ octahedron, angles 79 to 109°]. S1 has 4 Rh (2 at 2.30 and 2 at 2.39 Å). S2 has 4 Rh at 2.33 to 2.38 Å. The shortest Rh–Rh distance is 3.21 Å.", "Elemental S couldn't be calculated in AM05, so there is no formation energy.", "Magnetism: no moments survive from a start with parallel spins.", "Band gap (AM05): 0.23 eV, direct, at Γ. The conduction bands are as low at a point near k = (0, 0.14, 0), to within 0.01 eV. Here k is in the reciprocal axes of the conventional cell."]}, "run_times": {"this_calculation": ["VASP, AM05 single point, 3 runs (20 atoms): from 60 s (3×3×3 k-mesh, spin-polarised, light settings) to 95 s (64 k-points) on 32 vCPUs (AMD EPYC), summing to 4.1 min.", "The learned potential PET-OMat, finite-difference Hessian to precondition DFT's relaxation (20 atoms): 10 s on 4 vCPUs (Intel Xeon).", "VASP, AM05 relaxation (20 atoms, 72 k-points, 5 steps): 6.1 min on 32 vCPUs (AMD EPYC).", "VASP, AM05 single point with band energies (20 atoms, 72 k-points, bands at 118 k-points): 4.4 min on 32 vCPUs (AMD EPYC).", "Together these used 7.8 vCPU-hours."]}}